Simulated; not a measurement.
{"formula": "Fr2TlVF6", "space_group": "R-3m", "property": "magnetic ground state among collinear orders", "method": {"name": "r²SCAN+U (U = 1 eV on V)", "program": "dft", "known_error": "On oxides and halides with a U in our tests, it told rightly whether a magnet has a net moment or is an antiferromagnet in 158 of 184, missed measured ordered moments by 0.3 μB on average, and gave an order to 10 of 11 that really have none."}, "notes": ["The moments are spins alone, and a site's is that within a sphere whose radius is about 0.4 of its atom's shortest bond.", "The values with spin–orbit coupling rest on a further run, with no atom moved and the spins started along c. All the others leave it out.", "Nearly all the compounds of Fr from which the hull is built are copies of like elements' compounds, so a missing competing phase is likelier than usual.", "In our tests on five chlorides and bromides, the gap in r²SCAN with a U was up to 1.5 eV too narrow. We have tested no fluoride, whose gap may be several eV too narrow.", "With a U, an order of the d orbitals can distort a crystal far more than it really does."], "caution": "Some of these results are doubtful; see the notes after them.", "values": {"magnetic_order": "ferromagnetic", "kind_of_order_is_decided_in_this_method": false, "net_moment_μB_per_formula_unit": 2.0, "magnetisation_T": 0.12, "site_moments_μB": {"V": 1.55}, "with_spin_orbit": {"sizes_of_spin_moments_μB": {"V": 1.55}, "net_spin_moment_μB_per_formula_unit": 2.0}, "without_it_on_the_same_k_points": {"sizes_of_spin_moments_μB": {"V": 1.55}, "net_spin_moment_μB_per_formula_unit": 2.0}, "list_of_orders": [{"order": "spins opposed in 2/3 of the V–V pairs at 6.57 Å and 2/3 at 6.59 Å", "energy_meV_per_magnetic_atom": -0.2}, {"order": "spins opposed in 2/3 of the V–V pairs at 6.57 Å and 1/3 at 6.59 Å", "energy_meV_per_magnetic_atom": -0.1}, {"order": "parallel spins", "energy_meV_per_magnetic_atom": 0}, {"order": "spins opposed in none of the V–V pairs at 6.57 Å and all at 6.59 Å", "energy_meV_per_magnetic_atom": 0.0}]}, "structure": {"cell": {"a": 6.571, "c": 16.182}, "sites": [["Fr", "6c", 0, 0, 0.2492], ["Tl", "3a", 0, 0, 0], ["V", "3b", 0, 0, 0.5], ["F", "18h", 0.14, 0.86, 0.5698]], "relaxed_in": "r²SCAN+U (U = 1 eV on V)", "starting_structure": "a guess, made by putting other elements into another crystal's structure, with its cell estimated from like compounds, by learned potentials and a fit to DFT's volumes"}, "ground_state": {"method": "r²SCAN+U", "program": "dft", "energy_above_hull_meV_per_atom": 0}, "notes_on_the_results": {"notes": ["By their coarse meshes of k-points, the list's energies can be several meV off.", "The lowest orders that were compared lie within 1 meV per magnetic atom of each other, so in this method the crystal would order only below about 10 K, if at all, unless other pairs of spins couple more strongly.", "The crystal's structure is within 0.1 Å of space group Fm-3m.", "The crystal's relaxation began in space group Fm-3m with 10 atoms in the primitive cell, and didn't keep that symmetry.", "The magnetic order is undecided, since the lowest states are too close to rank with confidence. One of them has opposed spins and no net moment, and the values are for another.", "This is the lowest state found from five collinear starts. The list's distances and energies, per V, are from rougher runs with fewer k-points, on the structure relaxed from parallel spins. With the full k-points, and relaxed only where that promised a gain, the best other state lies within 0.1 meV per V of it. The list leaves out the state without moments, which lies at +2229.", "The electrons with a U may settle in several states, and this is the lowest that a search found in this cell. The orbitals with a U have less symmetry than the starting structure, and the atoms were free to follow. A run that starts from free atoms' orbitals, with high parallel spins, ends instead in a metal. Before DFT's relaxation, which may have begun from a structure that a learned potential had relaxed, that lies 58 meV per atom above the lowest state that a search of the orbitals finds."]}}